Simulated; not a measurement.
{"series": "Ag on Al's site in different crystals", "what_changes": "the host, in order of its band gap", "about": "These values are gathered from the members' own records, and the series may have further members that aren't given here. A pair of members is compared in the methods that have both. The methods disagree on it if two put it in opposite orders, each by more than any stated margin, and it's otherwise too close to tell if one is within that margin. Signs are counted likewise. A percentage is null where the mean size is within the margin. Agreement between methods doesn't show that they're right.", "quantities": [{"quantity": "the donor level, at which it stops being positive, in eV below the conduction-band bottom", "methods_and_checks": ["Each member is one guest atom in a supercell at one k-point, corrected for the cell's size, and usually by a larger cell in r²SCAN, which in narrow gaps has four. With VASP its structures were searched for in PBEsol and relaxed in r²SCAN, with rVV10 where that is named. The hybrids HSE06 and DD-RSH-CAM, in our DFT code, start mainly from those and from each other's, and r²SCAN's levels are set against HSE06's band edges, so the three aren't independent. Spin–orbit coupling is left out. Where an element has several sites, members may be on different ones. A value that isn't settled is left out, and the members' own records have further doubts. On 104 measured levels r²SCAN was 14% of the gap off on average, which passed our mark. It missed on 3d metals on a site and in Ge. On 105 measured levels HSE06 was 13% of the gap off on average, which passed our mark. It missed on 3d metals on a site, on interstitials and in Ge. On 98 measured levels DD-RSH-CAM was 16% of the gap off on average, which passed our mark. It missed on 3d metals on a site, on interstitials, in Ge, on single acceptors, on interstitial hydrogen and on 3d metals. The tests of the method as it's run here weren't blind: the calculation, and our rules for which values count, were refined after results on those cases had been seen, though nothing was fitted to them. In earlier blind tests against measurement, all three passed our mark on hydrogen and missed it on single donors, and r²SCAN passed it on 3d metals and missed it on single acceptors. A level in the gap is never negative, so the tally of signs says nothing here."], "members": [{"member": "GaAlSb2 (P-4m2)", "note": "None was found in HSE06 and DD-RSH-CAM. None is counted, though there may be one, in r²SCAN+rVV10."}, {"member": "Al2SbAs (P-4m2)", "note": "None was found in HSE06 and DD-RSH-CAM. None is counted, though there may be one, in r²SCAN+rVV10."}, {"member": "Ga7AlAs8 (F-43m)", "note": "None is counted, though there may be one, in r²SCAN and HSE06. It isn't settled in DD-RSH-CAM."}, {"member": "Al4Sb3As (P-43m)", "note": "None was found in each method."}, {"member": "Ga3AlAs4 (P-43m)", "note": "None was found in each method."}, {"member": "Al8SbAs7 (F-43m)", "note": "None was found in HSE06 and DD-RSH-CAM. None is counted, though there may be one, in r²SCAN."}, {"member": "AlSb (F-43m)", "note": "None was found in r²SCAN+rVV10. None is counted, though there may be one, in HSE06 and DD-RSH-CAM."}, {"member": "GaAlAs2 (P-4m2)", "note": "None is counted, though there may be one, in r²SCAN. It isn't settled in DD-RSH-CAM.", "HSE06": 1.82}, {"member": "AlAs (F-43m)", "note": "None was found in r²SCAN. None is counted, though there may be one, in HSE06. It isn't settled in DD-RSH-CAM. In HSE06 a state came from a start with a further trapped hole, which r²SCAN wasn't given."}, {"member": "Ga3AlP4 (P-43m)", "note": "It has no larger supercell.", "r²SCAN": 2.19, "HSE06": 2.27, "DD-RSH-CAM": 2.27}, {"member": "InAlP2 (P-4m2)", "note": "It is (+2/0) in DD-RSH-CAM. None was found in HSE06. It has no larger supercell.", "r²SCAN": 2.19, "DD-RSH-CAM": 2.28}, {"member": "AlP (F-43m)", "r²SCAN": 1.92, "HSE06": 2.03, "DD-RSH-CAM": 2.1}, {"member": "GaAl3P4 (P-43m)", "r²SCAN": 2.01, "HSE06": 2.11, "DD-RSH-CAM": 2.14}, {"member": "InAl3P4 (P-43m)", "r²SCAN": 2.08, "HSE06": 2.26, "DD-RSH-CAM": 2.32}, {"member": "YAl3N4 (Cm)", "note": "It is (+3/0) in each method. It was also given starting structures that our other runs suggested, which other members may have lacked.", "r²SCAN": 3.08, "HSE06": 2.95, "DD-RSH-CAM": 2.97}, {"member": "InAl7N8 (Cm)", "note": "None is counted, though there may be one, in r²SCAN. It isn't settled in HSE06 and DD-RSH-CAM."}, {"member": "Al7BN8 (Cm)", "note": "It is (+2/0) in HSE06 and DD-RSH-CAM.", "r²SCAN": 4.02, "HSE06": 3.81, "DD-RSH-CAM": 3.93}, {"member": "LaAlO3 (R-3c)", "r²SCAN": 3.78, "HSE06": 4.27, "DD-RSH-CAM": 4.93}, {"member": "GaAl7N8 (Cm)", "r²SCAN": 4.12, "HSE06": 4.35, "DD-RSH-CAM": 4.46}, {"member": "ScAl7N8 (Cm)", "r²SCAN": 4.29, "HSE06": 4.56, "DD-RSH-CAM": 4.61}, {"member": "AlN (P6_3mc)", "r²SCAN": 4.34, "HSE06": 4.59, "DD-RSH-CAM": 4.72}, {"member": "Y3Al5O12 (Ia-3d)", "r²SCAN": 4.61, "HSE06": 4.95, "DD-RSH-CAM": 6.12}, {"member": "Al2O3 (R-3c)", "note": "It was also given starting structures that our other runs suggested, which other members may have lacked.", "r²SCAN": 6.33, "HSE06": 6.73, "DD-RSH-CAM": 7.94}], "agreement": {"margin": 0.05, "all methods": {"on_each_member's_sign": {"agree": 13, "disagree": 0}, "on_each_pair's_order": {"agree": 69, "disagree": 4, "too_close_to_tell": 5}}, "r²SCAN against HSE06": {"on_each_member's_sign": {"agree": 12, "disagree": 0}, "on_each_pair's_order": {"agree": 63, "disagree": 1, "too_close_to_tell": 2}, "mean_difference": -0.176, "mean_absolute_difference_as_percent_of_the_mean_size": 6.2, "mean_absolute_difference_in_changes_between_members_as_percent_of_their_mean_size": 14.2}, "DD-RSH-CAM against HSE06": {"on_each_member's_sign": {"agree": 12, "disagree": 0}, "on_each_pair's_order": {"agree": 60, "disagree": 3, "too_close_to_tell": 3}, "mean_difference": 0.303, "mean_absolute_difference_as_percent_of_the_mean_size": 8.1, "mean_absolute_difference_in_changes_between_members_as_percent_of_their_mean_size": 26.2}}}, {"quantity": "the acceptor level, at which it turns negative, in eV above the valence-band top", "methods_and_checks": ["Each member is one guest atom in a supercell at one k-point, corrected for the cell's size, and usually by a larger cell in r²SCAN, which in narrow gaps has four. With VASP its structures were searched for in PBEsol and relaxed in r²SCAN, with rVV10 where that is named. The hybrids HSE06 and DD-RSH-CAM, in our DFT code, start mainly from those and from each other's, and r²SCAN's levels are set against HSE06's band edges, so the three aren't independent. Spin–orbit coupling is left out. Where an element has several sites, members may be on different ones. A value that isn't settled is left out, and the members' own records have further doubts. On 104 measured levels r²SCAN was 14% of the gap off on average, which passed our mark. It missed on 3d metals on a site and in Ge. On 105 measured levels HSE06 was 13% of the gap off on average, which passed our mark. It missed on 3d metals on a site, on interstitials and in Ge. On 98 measured levels DD-RSH-CAM was 16% of the gap off on average, which passed our mark. It missed on 3d metals on a site, on interstitials, in Ge, on single acceptors, on interstitial hydrogen and on 3d metals. The tests of the method as it's run here weren't blind: the calculation, and our rules for which values count, were refined after results on those cases had been seen, though nothing was fitted to them. In earlier blind tests against measurement, all three passed our mark on hydrogen and missed it on single donors, and r²SCAN passed it on 3d metals and missed it on single acceptors. A level in the gap is never negative, so the tally of signs says nothing here."], "members": [{"member": "GaAlSb2 (P-4m2)", "note": "A spread carrier makes it less sure in HSE06 and DD-RSH-CAM.", "r²SCAN+rVV10": 0.34, "HSE06": 0.23, "DD-RSH-CAM": 0.26}, {"member": "Al2SbAs (P-4m2)", "note": "A spread carrier makes it less sure in HSE06 and DD-RSH-CAM. It isn't settled in r²SCAN+rVV10.", "HSE06": 0.52, "DD-RSH-CAM": 0.57}, {"member": "Ga7AlAs8 (F-43m)", "note": "A spread carrier makes it less sure in HSE06 and DD-RSH-CAM. It isn't settled in r²SCAN.", "HSE06": 0.37, "DD-RSH-CAM": 0.55}, {"member": "Al4Sb3As (P-43m)", "note": "It isn't settled in r²SCAN+rVV10.", "HSE06": 0.41, "DD-RSH-CAM": 0.44}, {"member": "Ga3AlAs4 (P-43m)", "r²SCAN": 0.45, "HSE06": 0.41, "DD-RSH-CAM": 0.47}, {"member": "Al8SbAs7 (F-43m)", "note": "A spread carrier makes it less sure in HSE06 and DD-RSH-CAM. It isn't settled in r²SCAN.", "HSE06": 0.37, "DD-RSH-CAM": 0.45}, {"member": "AlSb (F-43m)", "note": "A spread carrier makes it less sure in HSE06 and DD-RSH-CAM.", "r²SCAN+rVV10": 0.52, "HSE06": 0.38, "DD-RSH-CAM": 0.44}, {"member": "GaAlAs2 (P-4m2)", "r²SCAN": 0.37, "HSE06": 0.49, "DD-RSH-CAM": 0.56}, {"member": "AlAs (F-43m)", "note": "It isn't settled in r²SCAN and DD-RSH-CAM. In HSE06 a state came from a start with a further trapped hole, which r²SCAN wasn't given.", "HSE06": 0.76}, {"member": "Ga3AlP4 (P-43m)", "note": "It isn't settled in r²SCAN. It has no larger supercell.", "HSE06": 0.5, "DD-RSH-CAM": 0.58}, {"member": "InAlP2 (P-4m2)", "note": "It isn't settled in r²SCAN. It has no larger supercell.", "HSE06": 0.49, "DD-RSH-CAM": 0.57}, {"member": "AlP (F-43m)", "note": "It isn't settled in r²SCAN.", "HSE06": 0.88, "DD-RSH-CAM": 1.02}, {"member": "GaAl3P4 (P-43m)", "note": "It isn't settled in r²SCAN.", "HSE06": 0.79, "DD-RSH-CAM": 0.91}, {"member": "InAl3P4 (P-43m)", "note": "It isn't settled in r²SCAN.", "HSE06": 0.76, "DD-RSH-CAM": 0.87}, {"member": "YAl3N4 (Cm)", "note": "It was also given starting structures that our other runs suggested, which other members may have lacked.", "r²SCAN": 1.09, "HSE06": 0.85, "DD-RSH-CAM": 1.35}, {"member": "Al7BN8 (Cm)", "note": "It isn't settled in r²SCAN.", "HSE06": 1.69, "DD-RSH-CAM": 2.27}, {"member": "LaAlO3 (R-3c)", "r²SCAN": 2.62, "HSE06": 2.3, "DD-RSH-CAM": 2.82}, {"member": "GaAl7N8 (Cm)", "r²SCAN": 1.91, "HSE06": 1.62, "DD-RSH-CAM": 2.17}, {"member": "ScAl7N8 (Cm)", "note": "It isn't settled in r²SCAN.", "HSE06": 1.53, "DD-RSH-CAM": 2.02}, {"member": "AlN (P6_3mc)", "r²SCAN": 1.95, "HSE06": 1.66, "DD-RSH-CAM": 2.25}, {"member": "Y3Al5O12 (Ia-3d)", "r²SCAN": 2.92, "HSE06": 2.59, "DD-RSH-CAM": 3.47}, {"member": "Al2O3 (R-3c)", "note": "It was also given starting structures that our other runs suggested, which other members may have lacked.", "r²SCAN": 3.29, "HSE06": 2.9, "DD-RSH-CAM": 3.85}], "agreement": {"margin": 0.05, "all methods": {"on_each_member's_sign": {"agree": 21, "disagree": 0}, "on_each_pair's_order": {"agree": 185, "disagree": 1, "too_close_to_tell": 24}}, "DD-RSH-CAM against HSE06": {"on_each_member's_sign": {"agree": 21, "disagree": 0}, "on_each_pair's_order": {"agree": 186, "disagree": 0, "too_close_to_tell": 24}, "mean_difference": 0.293, "mean_absolute_difference_as_percent_of_the_mean_size": 28.3, "mean_absolute_difference_in_changes_between_members_as_percent_of_their_mean_size": 36.4}, "r²SCAN against HSE06": {"on_each_member's_sign": {"agree": 8, "disagree": 0}, "on_each_pair's_order": {"agree": 26, "disagree": 1, "too_close_to_tell": 1}, "mean_difference": 0.223, "mean_absolute_difference_as_percent_of_the_mean_size": 15.8, "mean_absolute_difference_in_changes_between_members_as_percent_of_their_mean_size": 16.3}, "r²SCAN+rVV10 against HSE06": {"on_each_member's_sign": {"agree": 2, "disagree": 0}, "on_each_pair's_order": {"agree": 1, "disagree": 0}, "mean_difference": 0.125, "mean_absolute_difference_as_percent_of_the_mean_size": 41.0, "mean_absolute_difference_in_changes_between_members_as_percent_of_their_mean_size": 20.0}}}, {"quantity": "formation energy from the elements at 0 K, with the Fermi level in mid-gap, in eV", "methods_and_checks": ["The guest comes from its element at 0 K, and any atom that it replaces returns to its own, so no compound limits their chemical potentials. The Fermi level is in the middle of HSE06's gap, and each method has its own lowest charge there. The elements have r²SCAN's structures and magnetic orders in each method, but for weak moments and moves worth under 0.05 eV, and any change that r²SCAN found in a larger supercell is added in each. Unless it's noted otherwise, the r²SCAN and rev-vdW-DF2 values are VASP's, shifted by our DFT code's difference from it on single points in r²SCAN. The HSE06 value comes from the same code and supercells as its levels, with no dispersion forces. The rev-vdW-DF2 value comes from single points in VASP on r²SCAN's structures and spins, at each charge within 0.5 eV of the lowest in r²SCAN. HSE06's and rev-vdW-DF2's formation energies haven't been checked against measurements."], "members": [{"member": "GaAlSb2 (P-4m2)", "r²SCAN+rVV10": 1.89, "HSE06": 1.76, "rev-vdW-DF2": 1.71}, {"member": "Al2SbAs (P-4m2)", "r²SCAN+rVV10": 2.18, "HSE06": 2.13, "rev-vdW-DF2": 2.05}, {"member": "Ga7AlAs8 (F-43m)", "r²SCAN": 2.55, "HSE06": 2.67}, {"member": "Al4Sb3As (P-43m)", "r²SCAN+rVV10": 2.01, "HSE06": 1.9}, {"member": "Ga3AlAs4 (P-43m)", "note": "The charge in mid-gap is −1 in r²SCAN, −2 in HSE06, −1 in rev-vdW-DF2.", "r²SCAN": 2.66, "HSE06": 2.7, "rev-vdW-DF2": 2.48}, {"member": "Al8SbAs7 (F-43m)", "r²SCAN": 2.65, "HSE06": 2.66}, {"member": "AlSb (F-43m)", "r²SCAN+rVV10": 1.8, "HSE06": 1.58, "rev-vdW-DF2": 1.62}, {"member": "GaAlAs2 (P-4m2)", "note": "The charge in mid-gap is −1 in r²SCAN, −2 in HSE06, −1 in rev-vdW-DF2.", "r²SCAN": 2.77, "HSE06": 2.77, "rev-vdW-DF2": 2.57}, {"member": "AlAs (F-43m)", "note": "In HSE06 a state came from a start with a further trapped hole, which r²SCAN wasn't given.", "r²SCAN": 2.88, "HSE06": 3.0}, {"member": "Ga3AlP4 (P-43m)", "note": "It has no larger supercell.", "r²SCAN": 3.03, "HSE06": 3.08, "rev-vdW-DF2": 2.81}, {"member": "InAlP2 (P-4m2)", "note": "The charge in mid-gap is −1 in r²SCAN, −2 in HSE06. It has no larger supercell.", "r²SCAN": 2.92, "HSE06": 2.89}, {"member": "AlP (F-43m)", "r²SCAN": 3.41, "HSE06": 3.56}, {"member": "GaAl3P4 (P-43m)", "r²SCAN": 3.35, "HSE06": 3.47}, {"member": "InAl3P4 (P-43m)", "r²SCAN": 3.12, "HSE06": 3.21}, {"member": "YAl3N4 (Cm)", "note": "It was also given starting structures that our other runs suggested, which other members may have lacked.", "r²SCAN": 5.31, "HSE06": 5.2, "rev-vdW-DF2": 5.09}, {"member": "Al7BN8 (Cm)", "note": "The charge in mid-gap is −1 in r²SCAN, −2 in HSE06.", "r²SCAN": 6.97, "HSE06": 6.83}, {"member": "LaAlO3 (R-3c)", "r²SCAN": 10.41, "HSE06": 10.32, "rev-vdW-DF2": 10.17}, {"member": "GaAl7N8 (Cm)", "note": "The charge in mid-gap is −1 in r²SCAN, −2 in HSE06, −1 in rev-vdW-DF2.", "r²SCAN": 7.52, "HSE06": 7.37, "rev-vdW-DF2": 7.26}, {"member": "ScAl7N8 (Cm)", "r²SCAN": 6.69, "HSE06": 6.55, "rev-vdW-DF2": 6.38}, {"member": "AlN (P6_3mc)", "r²SCAN": 7.39, "HSE06": 7.19, "rev-vdW-DF2": 7.06}, {"member": "Y3Al5O12 (Ia-3d)", "r²SCAN": 9.35, "HSE06": 9.37, "rev-vdW-DF2": 9.18}, {"member": "Al2O3 (R-3c)", "note": "It was also given starting structures that our other runs suggested, which other members may have lacked.", "r²SCAN": 9.21, "HSE06": 8.94, "rev-vdW-DF2": 9.1}], "agreement": {"margin": 0.1, "all methods": {"on_each_member's_sign": {"agree": 22, "disagree": 0}, "on_each_pair's_order": {"agree": 178, "disagree": 0, "too_close_to_tell": 11}}, "r²SCAN against HSE06": {"on_each_member's_sign": {"agree": 18, "disagree": 0}, "on_each_pair's_order": {"agree": 144, "disagree": 0, "too_close_to_tell": 9}, "mean_difference": 0.0228, "mean_absolute_difference_as_percent_of_the_mean_size": 2.0, "mean_absolute_difference_in_changes_between_members_as_percent_of_their_mean_size": 4.9}, "rev-vdW-DF2 against HSE06": {"on_each_member's_sign": {"agree": 13, "disagree": 0}, "on_each_pair's_order": {"agree": 75, "disagree": 0, "too_close_to_tell": 3}, "mean_difference": -0.114, "mean_absolute_difference_as_percent_of_the_mean_size": 2.7, "mean_absolute_difference_in_changes_between_members_as_percent_of_their_mean_size": 3.5}, "r²SCAN+rVV10 against HSE06": {"on_each_member's_sign": {"agree": 4, "disagree": 0}, "on_each_pair's_order": {"agree": 5, "disagree": 0, "too_close_to_tell": 1}, "mean_difference": 0.128, "mean_absolute_difference_as_percent_of_the_mean_size": 6.9, "mean_absolute_difference_in_changes_between_members_as_percent_of_their_mean_size": 29.6}}}]}